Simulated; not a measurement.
{"material": "amorphous SiO₂/largely crystalline HfO₂ with an oxide layer of Ag", "family": "dipole layers between amorphous silica and largely crystalline hafnia", "design": {"dopant": "Ag", "codopant": null, "share": 50}, "added_cations_1e14_per_cm2": {"Ag": 7.26}, "method": "Learned potentials made this structure. NEP89 quenched the two films, and PET-MAD relaxed them, and then, with every mass set to 25 u, melted the middle of the stack at 5000 K, held it at 3200 K for 4.5 ps, cooled it to 1400 K in 9 ps and then to 100 K, and relaxed it. r²SCAN at 500 eV (PAW, Γ point, dipole correction) then relaxed it for up to 12 steps, towards 0.12 eV/Å. Atoms tagged 0 stayed where the potentials put them, and those tagged 2 moved as one body. The undoped stacks' and crystalline oxides' values were calculated beforehand in the DFT code, with the same PAW files. A threshold shift is the vacuum step of a blank, which is the same stack with a layer of HfO₂, less this stack's.", "check_against_measurements": "This method missed its check: for six elements, differences between mean shifts were 0.32 V off, where 0.25 was allowed and predicting no change gives 0.44. That supports a large change's direction, and not its size. The other quantities are unchecked. No measured shift was compared for Ag.", "limits": "There is no silicon channel, gate metal or fixed charge, and the layer was put at the interface by hand. The potentials have no explicit long-range electrostatics. PET-MAD's energies favour large dipoles more than r²SCAN's do, so it probably exaggerates differences between layers. The slab's free faces can set its gap. The melt's height is fixed by an assumed volume for each oxide, which the added thickness mostly repeats.", "note": "This is one small glass. Its step scatters from glass to glass by 0.6 to 1.2 V, depending on the layer, so only the mean of many is a prediction. A state's shares are as the DFT code divides it among the atoms, and another division would give other shares.", "zero_of_the_shifts": "The blank only adds HfO₂ to HfO₂, which should shift nothing, yet its vacuum step lies 0.26 ± 0.05 V from that of the stack with no layer, for an unknown cause. So the zero of these shifts is unsure by about that much, and those from the blank were mostly more negative than the measured ones.", "threshold_shift_of_all_cells_V": {"mean": -0.943, "standard_error": 0.082, "cells": 121, "mean_from_the_stack_with_no_layer": -0.669}, "r2SCAN": {"vacuum_step_hafnia_less_silica_eV": 0.504, "slab_gap_eV": 1.712, "highest_filled_state_shares": {"Si": 0.01, "O": 0.4, "Hf": 0.02, "Ag": 0.56}, "lowest_empty_state_shares": {"Si": 0.06, "O": 0.44, "Hf": 0.0, "Ag": 0.5}, "threshold_shift_V": -2.37, "largest_force_left_eV_per_angstrom": 0.062, "dopants": {"Ag": {"effective_coordination_number": 3.19, "oxygen_bond_angstrom": 2.319, "share_of_its_oxygens_on_Si": 0.8, "share_of_its_oxygens_on_Hf": 0.4}}, "Si_O_Si_bridges": 44, "oxygens_on_one_Si": 9, "O_O_bonds": 0}, "structure_from_the_learned_potentials": {"cell_angstrom": [10.5, 10.5, 29.0], "elements": "Si O O O O Si O Si O O O O O O O O Si O O O O Si Si O Si Si Si Si O O O O O O O O O Si O O O Si Si O O O Si O Si Si Si Si O O Si O O O O O O O Si Si O O Si Si O Si O O O O O O O Hf O O O O O O Hf Hf Hf Hf Hf Hf Hf O O Hf Hf Hf Hf Hf Hf Hf Hf Hf Hf O O O O O Hf O O O Hf O O Hf O O O O O O O O O O O O O Hf O O Hf O O O O O Hf O O O O O Ag O O Ag Ag O Ag Ag Ag Ag O Ag", "tags": "000001100110010111111111100010001000000110111110011101001001010011111110221112121112121112222121111112212212211121221112221222122211222211122112111111111111", "positions_angstrom": [[9.438, 1.567, 7.631], [3.667, 6.087, 7.79], [10.252, 8.343, 6.01], [7.912, 2.169, 7.783], [0.241, 3.894, 8.912], [4.997, 9.348, 12.408], [6.285, 3.029, 12.022], [0.986, 3.529, 7.538], [6.335, 0.138, 7.545], [6.413, 5.623, 11.82], [10.094, 0.279, 11.393], [3.45, 8.221, 9.313], [4.907, 9.695, 5.653], [1.517, 2.022, 11.003], [9.073, 8.654, 8.509], [0.177, 9.178, 17.65], [1.533, 5.17, 12.455], [7.53, 0.982, 11.536], [1.088, 5.495, 10.868], [5.201, 0.141, 11.436], [3.75, 10.216, 15.266], [6.101, 6.907, 10.93], [6.479, 4.383, 12.916], [2.029, 6.448, 13.238], [10.309, 5.049, 9.979], [6.342, 1.71, 7.9], [2.511, 9.424, 8.723], [1.383, 8.343, 6.214], [6.115, 9.257, 13.516], [2.467, 2.821, 7.661], [5.47, 8.047, 7.594], [5.261, 2.635, 7.084], [9.26, 4.304, 11.018], [9.355, 0.16, 6.85], [1.267, 4.969, 6.864], [10.402, 2.577, 6.775], [9.43, 6.233, 9.25], [3.481, 10.419, 6.065], [10.253, 1.352, 9.025], [1.706, 10.206, 9.867], [5.257, 6.232, 9.657], [2.72, 5.62, 6.544], [2.805, 2.372, 11.967], [0.178, 4.615, 13.199], [6.087, 1.932, 9.516], [8.052, 4.46, 13.386], [2.769, 10.463, 13.988], [7.583, 8.795, 6.265], [6.082, 9.27, 6.73], [5.93, 1.59, 11.194], [8.908, 0.862, 12.381], [8.935, 7.692, 9.81], [2.229, 6.995, 5.78], [5.08, 7.97, 11.516], [9.071, 9.065, 6.921], [2.196, 9.582, 5.495], [3.395, 9.425, 12.867], [1.453, 8.596, 7.82], [3.56, 4.339, 5.877], [7.329, 7.568, 10.131], [3.37, 10.364, 7.705], [9.647, 8.064, 11.163], [4.518, 7.212, 8.602], [3.714, 2.834, 6.564], [8.964, 10.477, 13.741], [9.276, 8.16, 15.784], [3.87, 8.844, 16.147], [9.358, 3.906, 12.638], [2.867, 1.452, 13.306], [0.624, 0.859, 10.312], [4.159, 2.301, 11.073], [3.457, 1.497, 5.634], [0.345, 9.972, 21.479], [3.85, 2.198, 21.687], [7.347, 6.387, 17.535], [0.348, 3.794, 17.755], [9.463, 1.151, 16.396], [7.348, 0.726, 23.067], [3.247, 1.173, 18.279], [7.344, 9.972, 21.48], [4.257, 9.265, 17.697], [3.804, 6.746, 18.118], [2.175, 3.553, 19.88], [5.596, 7.133, 23.498], [7.298, 4.774, 19.292], [3.848, 0.724, 23.066], [9.336, 2.386, 17.995], [7.279, 10.137, 19.427], [9.998, 10.047, 15.441], [2.096, 8.563, 21.963], [9.097, 3.316, 21.983], [9.095, 4.69, 23.452], [2.098, 1.876, 23.503], [9.004, 7.599, 17.921], [5.597, 8.563, 21.963], [0.169, 10.182, 19.357], [2.166, 2.753, 18.122], [3.937, 5.082, 19.398], [5.706, 7.569, 18.04], [1.968, 7.622, 18.178], [4.112, 10.366, 19.377], [7.346, 5.983, 23.077], [3.846, 5.983, 23.077], [5.602, 8.765, 19.827], [9.096, 7.132, 23.498], [5.595, 9.937, 23.43], [7.339, 8.961, 17.808], [2.094, 4.69, 23.452], [5.598, 3.315, 21.984], [5.784, 0.861, 19.362], [3.514, 4.142, 17.629], [0.308, 6.554, 17.775], [0.346, 5.982, 23.076], [2.43, 8.102, 16.231], [3.845, 4.723, 21.498], [0.347, 0.726, 23.066], [5.741, 6.124, 19.483], [0.67, 1.41, 18.606], [8.978, 6.103, 19.448], [0.346, 4.724, 21.496], [5.596, 4.691, 23.451], [7.347, 4.725, 21.497], [2.052, 9.081, 19.674], [0.347, 2.201, 21.687], [9.099, 9.935, 23.431], [2.095, 7.132, 23.496], [5.072, 7.765, 15.944], [3.847, 7.446, 21.681], [0.346, 7.446, 21.679], [9.097, 8.562, 21.963], [7.71, 3.549, 17.706], [5.563, 3.709, 19.873], [2.098, 3.315, 21.983], [9.098, 1.875, 23.505], [7.346, 7.446, 21.68], [7.349, 2.201, 21.689], [9.154, 3.561, 19.852], [1.243, 10.177, 14.434], [0.221, 5.092, 19.366], [5.6, 1.875, 23.505], [2.098, 9.938, 23.431], [1.99, 6.107, 19.642], [9.109, 8.768, 19.782], [3.842, 9.971, 21.478], [8.022, 8.57, 12.586], [2.61, 3.942, 12.382], [5.563, 4.579, 14.177], [7.398, 3.891, 9.781], [7.164, 8.012, 15.112], [8.852, 0.828, 19.233], [6.785, 4.237, 15.94], [4.109, 5.185, 15.773], [0.549, 7.143, 14.782], [1.153, 8.283, 12.126], [9.45, 2.333, 12.806], [4.329, 4.227, 10.067]]}, "structure_after_r2SCAN": {"cell_angstrom": [10.5, 10.5, 29.0], "elements": "Si O O O O Si O Si O O O O O O O O Si O O O O Si Si O Si Si Si Si O O O O O O O O O Si O O O Si Si O O O Si O Si Si Si Si O O Si O O O O O O O Si Si O O Si Si O Si O O O O O O O Hf O O O O O O Hf Hf Hf Hf Hf Hf Hf O O Hf Hf Hf Hf Hf Hf Hf Hf Hf Hf O O O O O Hf O O O Hf O O Hf O O O O O O O O O O O O O Hf O O Hf O O O O O Hf O O O O O Ag O O Ag Ag O Ag Ag Ag Ag O Ag", "tags": "000001100110010111111111100010001000000110111110011101001001010011111110221112121112121112222121111112212212211121221112221222122211222211122112111111111111", "positions_angstrom": [[9.438, 1.567, 7.631], [3.667, 6.087, 7.79], [10.252, 8.343, 6.01], [7.912, 2.169, 7.783], [0.241, 3.894, 8.912], [5.028, 9.428, 12.332], [6.317, 3.095, 11.95], [0.986, 3.529, 7.538], [6.335, 0.138, 7.545], [6.382, 5.686, 11.86], [10.129, 0.334, 11.403], [3.45, 8.221, 9.313], [4.907, 9.695, 5.653], [1.538, 2.088, 10.907], [9.073, 8.654, 8.509], [0.318, 9.583, 17.42], [1.542, 5.25, 12.415], [7.572, 1.043, 11.502], [1.077, 5.563, 10.834], [5.225, 0.211, 11.351], [3.854, 10.463, 15.1], [6.111, 6.948, 10.938], [6.461, 4.411, 12.921], [2.092, 6.503, 13.204], [10.31, 5.057, 9.974], [6.342, 1.71, 7.9], [2.511, 9.424, 8.723], [1.383, 8.343, 6.214], [6.159, 9.355, 13.423], [2.467, 2.821, 7.661], [5.47, 8.047, 7.594], [5.261, 2.635, 7.084], [9.25, 4.33, 11.004], [9.355, 0.16, 6.85], [1.267, 4.969, 6.864], [10.402, 2.577, 6.775], [9.43, 6.233, 9.25], [3.481, 10.419, 6.065], [10.253, 1.352, 9.025], [1.714, 10.224, 9.856], [5.282, 6.261, 9.654], [2.72, 5.62, 6.544], [2.822, 2.475, 11.856], [0.186, 4.697, 13.16], [6.116, 1.962, 9.492], [8.037, 4.511, 13.372], [2.821, 10.6, 13.859], [7.583, 8.795, 6.265], [6.082, 9.27, 6.73], [5.982, 1.644, 11.153], [8.936, 0.938, 12.375], [8.954, 7.694, 9.811], [2.229, 6.995, 5.78], [5.091, 8.043, 11.451], [9.071, 9.065, 6.921], [2.196, 9.582, 5.495], [3.421, 9.515, 12.773], [1.453, 8.596, 7.82], [3.56, 4.339, 5.877], [7.353, 7.556, 10.123], [3.37, 10.364, 7.705], [9.693, 8.088, 11.142], [4.518, 7.212, 8.602], [3.714, 2.834, 6.564], [8.967, 10.556, 13.72], [9.393, 8.368, 15.676], [3.988, 9.099, 15.98], [9.355, 3.975, 12.633], [2.899, 1.578, 13.192], [0.644, 0.887, 10.301], [4.18, 2.375, 10.986], [3.457, 1.497, 5.634], [0.485, 10.375, 21.26], [3.989, 2.601, 21.468], [7.475, 6.705, 17.424], [0.499, 4.169, 17.501], [9.647, 1.481, 16.204], [7.488, 1.129, 22.849], [3.297, 1.473, 18.017], [7.484, 10.374, 21.262], [4.332, 9.556, 17.518], [3.946, 7.058, 17.927], [2.324, 3.93, 19.638], [5.736, 7.535, 23.28], [7.439, 5.147, 19.084], [3.987, 1.127, 22.848], [9.483, 2.758, 17.774], [7.401, 10.52, 19.202], [10.126, 10.27, 15.406], [2.236, 8.966, 21.745], [9.237, 3.719, 21.764], [9.234, 5.093, 23.234], [2.237, 2.279, 23.284], [9.122, 7.925, 17.793], [5.736, 8.965, 21.744], [0.303, 10.578, 19.152], [2.301, 3.12, 17.872], [4.084, 5.398, 19.182], [5.837, 7.903, 17.906], [2.127, 7.964, 18.028], [4.228, 10.747, 19.152], [7.485, 6.385, 22.859], [3.986, 6.386, 22.858], [5.732, 9.156, 19.619], [9.235, 7.534, 23.28], [5.735, 10.34, 23.211], [7.469, 9.299, 17.607], [2.234, 5.093, 23.233], [5.737, 3.717, 21.765], [5.899, 1.223, 19.05], [3.699, 4.46, 17.4], [0.452, 6.929, 17.601], [0.486, 6.385, 22.858], [2.56, 8.336, 16.028], [3.984, 5.125, 21.279], [0.487, 1.129, 22.848], [5.866, 6.494, 19.344], [0.789, 1.842, 18.509], [9.141, 6.467, 19.292], [0.485, 5.127, 21.278], [5.736, 5.094, 23.233], [7.486, 5.127, 21.278], [2.176, 9.458, 19.471], [0.486, 2.604, 21.469], [9.239, 10.338, 23.212], [2.235, 7.535, 23.278], [5.197, 8.033, 15.785], [3.986, 7.849, 21.463], [0.485, 7.848, 21.461], [9.236, 8.964, 21.745], [7.808, 3.859, 17.53], [5.708, 4.071, 19.647], [2.238, 3.718, 21.764], [9.237, 2.277, 23.286], [7.486, 7.848, 21.462], [7.488, 2.603, 21.47], [9.312, 3.939, 19.622], [1.301, 10.313, 14.293], [0.378, 5.442, 19.155], [5.739, 2.278, 23.287], [2.237, 10.34, 23.213], [2.132, 6.483, 19.46], [9.252, 9.158, 19.571], [3.981, 10.374, 21.26], [8.07, 8.658, 12.533], [2.618, 4.034, 12.274], [5.453, 4.506, 14.119], [7.329, 4.041, 9.761], [7.301, 8.154, 15.029], [8.972, 1.191, 18.977], [6.463, 4.166, 15.97], [4.045, 5.839, 15.503], [0.634, 7.252, 14.764], [1.16, 8.398, 12.177], [9.484, 2.405, 12.791], [4.382, 4.283, 10.044]]}, "run_times": ["melt and quench of 2 cells with the learned potential PET-MAD, 64 runs (156 atoms): 2,082 to 5,046 s each on 4 vCPUs (AMD EPYC, Intel Xeon).", "r²SCAN relaxation, 124 runs (156 atoms): 103 to 966 s each on 16 vCPUs (AMD EPYC, Intel Xeon).", "HSE06 single point, 4 runs (156 atoms): 426 to 676 s each on 16 vCPUs (AMD EPYC, Intel Xeon)."]}